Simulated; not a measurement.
{"formula": "Zr6WTe2", "space_group": "P-62m", "property": "a calculation that gave no result", "of": {"calculation": "magnetocrystalline anisotropy", "settings": {"functional": "r2SCAN", "self-consistent": false}}, "method": {"name": "magnetocrystalline anisotropy, for the crystal as relaxed in r²SCAN", "program": "dft"}, "caution": "The crystal's structure or ground state is in some doubt; see the notes after the results.", "structure": {"cell": {"a": 7.898, "c": 3.682}, "sites": [["Zr", "3f", 0.4026, 0, 0], ["Zr", "3g", 0.748, 0, 0.5], ["W", "1a", 0, 0, 0], ["Te", "2d", "1/3", "2/3", 0.5]], "relaxed_in": "r²SCAN", "starting_structure": "a calculated one from the Open Quantum Materials Database"}, "ground_state": {"method": "r²SCAN", "program": "dft", "energy_above_hull_meV_per_atom": 83, "magnetic_order": "ferromagnetic", "kind_of_order_is_decided_in_this_method": false}, "notes_on_the_results": {"notes": ["The anisotropy is not settled, since the spins' response to spin–orbit coupling could not be solved.", "The remaining notes are on the crystal's structure and ground state.", "The magnetic order is undecided, since the lowest states are too close to rank with confidence. DFT often gives a metal weak moments that the real one lacks, so this one's may not be real."]}, "run_times": {"this_calculation": ["r²SCAN single point with force-theorem magnetic anisotropy, stopped by an error (9 atoms, 250 k-points, spin-polarised): 73 s on 16 vCPUs (Intel Xeon)."]}}